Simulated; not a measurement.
{"formula": "Zr15VO32", "space_group": "P1", "property": "band gap", "method": {"name": "HSE06, without phonons or spin–orbit coupling", "program": "dft", "known_error": "In our tests on seven magnetic oxides of Ti or V, HSE06's gap was 0.9 to 2.2 eV wider than the measured one."}, "notes": ["Whether the gap is direct is left open, since the calculated cell is nearly 4 copies of a smaller one, whose bands it folds together.", "Excitations within a partly filled d shell can absorb light far below this gap.", "The remaining notes are on the crystal's structure and ground state.", "r²SCAN+U can choose the wrong magnetic order, or give one to a crystal that really has none.", "A U can give moments to a compound with one d electron that really has none, as it does the metal SrVO₃, and VO₂, whose ions really pair."], "caution": "The crystal's structure or ground state is in some doubt; see the notes after the results.", "values": {"band_gap_eV": 3.33, "gap_type": null, "least_direct_gap_eV": null, "sizes_of_the_largest_moments_within_atomic_spheres_μB": {"V": 0.77}}, "structure": {"cell": {"a": 5.176, "b": 10.287, "c": 10.709, "alpha": 98.96, "beta": 90.37, "gamma": 90.63}, "sites": [["Zr", "1a", 0, 0, 0], ["Zr", "1a", 0.0085, 0.0003, 0.5019], ["Zr", "1a", -0.002, 0.5074, 0.0067], ["Zr", "1a", 0.4194, 0.997, 0.7527], ["Zr", "1a", 0.4226, 0.5014, 0.254], ["Zr", "1a", 0.4222, 0.0012, 0.2502], ["Zr", "1a", 0.4922, 0.7256, 0.0388], ["Zr", "1a", 0.5141, 0.223, 0.5391], ["Zr", "1a", 0.5067, 0.7232, 0.5465], ["Zr", "1a", 0.5066, 0.2296, 0.0397], ["Zr", "1a", 0.914, 0.7165, 0.7937], ["Zr", "1a", 0.9181, 0.7271, 0.2932], ["Zr", "1a", 0.9265, 0.225, 0.7896], ["Zr", "1a", 0.9265, 0.2259, 0.2897], ["Zr", "1a", 1.0089, 0.5026, 0.5065], ["V", "1a", 0.4219, 0.4804, 0.7384], ["O", "1a", 0.1376, 0.8944, 0.8248], ["O", "1a", 0.1421, 0.8961, 0.3256], ["O", "1a", 0.1501, 0.3947, 0.3271], ["O", "1a", 0.1781, 0.4075, 0.8179], ["O", "1a", 0.2149, 0.14, 0.6591], ["O", "1a", 0.2068, 0.6373, 0.1666], ["O", "1a", 0.2091, 0.1404, 0.1577], ["O", "1a", 0.22, 0.6283, 0.6684], ["O", "1a", 0.1743, 0.6532, 0.9271], ["O", "1a", 0.2181, 0.1406, 0.9074], ["O", "1a", 0.2177, 0.6392, 0.4149], ["O", "1a", 0.2247, 0.1386, 0.4082], ["O", "1a", 0.2849, 0.3978, 0.0721], ["O", "1a", 0.284, 0.8942, 0.5755], ["O", "1a", 0.2768, 0.897, 0.0758], ["O", "1a", 0.304, 0.3962, 0.5751], ["O", "1a", 0.6594, 0.3396, 0.7161], ["O", "1a", 0.6399, 0.8323, 0.2186], ["O", "1a", 0.6502, 0.3342, 0.2162], ["O", "1a", 0.6449, 0.8319, 0.7193], ["O", "1a", 0.6702, 0.5839, 0.879], ["O", "1a", 0.7074, 0.0919, 0.882], ["O", "1a", 0.7087, 0.5877, 0.3862], ["O", "1a", 0.712, 0.0883, 0.3835], ["O", "1a", 0.7261, 0.092, 0.6354], ["O", "1a", 0.7248, 0.5863, 0.6343], ["O", "1a", 0.7179, 0.0906, 0.1324], ["O", "1a", 0.7175, 0.5912, 0.1341], ["O", "1a", 0.7821, 0.8321, 0.4701], ["O", "1a", 0.7671, 0.8337, 0.9665], ["O", "1a", 0.7946, 0.3299, 0.4688], ["O", "1a", 0.7941, 0.3325, 0.9624]], "relaxed_in": "r²SCAN+U (U = 1 eV on V)", "starting_structure": "a calculated one from the Materials Project"}, "ground_state": {"method": "r²SCAN+U", "program": "dft", "energy_above_hull_meV_per_atom": 16, "band_gap_eV": 1.68, "magnetic_order": "ferromagnetic", "kind_of_order_is_decided_in_this_method": false}, "notes_on_the_results": {"notes": ["The remaining notes are on the crystal's structure and ground state.", "The magnetic order is undecided, since the lowest states are too close to rank with confidence."]}, "run_times": {"this_property": ["HSE06 single point with band energies (48 atoms, 12 k-points, bands at 6 k-points, spin-polarised): 5.9 min on 32 vCPUs (Intel Xeon)."]}}